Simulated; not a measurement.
{"formula": "Ni6SiB2", "space_group": "Immm", "property": "Bader charges", "method": {"name": "r²SCAN, with Bader's analysis of the density", "program": "our DFT code", "known_error": "In our tests on over 100 crystals, our DFT code's and VASP's mean charges of an element differed by 0.01 e in the median, and by about 0.3 e at most, in perchlorates, where our DFT code's match a calculation with all the electrons."}, "notes": ["Sites are numbered by element in the order of the structure's list, and are given only where an element's atoms differ by 0.05 e or more.", "A Bader charge is not an oxidation state: in a salt it's usually smaller, and in an alloy it also counts how the atoms share the space.", "Our own script averages the atoms' charges, and gives any maximum of the density on a bond between two like atoms of a non-metal or metalloid to those atoms.", "Electrons between the atoms, as in an electride, count as an atom's unless the density has a maximum there."], "structure": {"cell": {"a": 6.625, "b": 6.731, "c": 7.551}, "sites": [["Ni", "8l", 0, 0.1956, 0.2418], ["Ni", "8m", 0.3112, 0, 0.3289], ["Ni", "8n", 0.2941, 0.1888, 0], ["Si", "2a", 0, 0, 0], ["Si", "2c", 0.5, 0.5, 0], ["B", "4g", 0, 0.3434, 0], ["B", "4j", 0.5, 0, 0.1209]], "relaxed_in": "r²SCAN", "starting_structure": "a calculated one from the Alexandria database"}, "values": {"mean_charges_e": {"Ni": -0.01, "Si": 0.54, "B": -0.25}, "charges_of_unlike_sites_e": {"Ni1": -0.12, "Ni2": 0.06, "Ni3": 0.04, "Si1": 0.82, "Si2": 0.25}, "mean_basin_volumes_Å3": {"Ni": 10.1, "Si": 10.0, "B": 6.8}}, "ground_state": {"method": "r²SCAN", "program": "our DFT code", "energy_above_hull_meV_per_atom": 25, "magnetic_order": "none"}, "run_times": {"this_property": ["Our DFT code, r²SCAN single point with Bader charges (18 atoms, 8×8×8 k-mesh): 28 s on 16 vCPUs (AMD EPYC)."]}}